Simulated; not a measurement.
{"formula": "LiAcIrO5", "space_group": "C2/c", "property": "altermagnetism and spin splitting", "method": {"name": "r²SCAN", "program": "dft", "known_error": "Its classing of a given order agreed with a second analysis for all 137 antiferromagnets in our tests, so it is as sure as the calculated order and structure."}, "notes": ["The values leave out spin–orbit coupling.", "The remaining notes are on the crystal's structure and ground state.", "The ground state's band edges weren't searched for again with spin–orbit coupling, so its gap with that may be too wide. The ground state's two gaps alone don't show whether spin–orbit coupling has inverted the bands.", "With spin–orbit coupling a gap in r²SCAN is usually too narrow, unless the bands are inverted, so it needn't be nearer the real one than the gap without.", "The magnetic orders were compared without spin–orbit coupling, which is strong on Ir, and can change which is lowest.", "r²SCAN can choose the wrong magnetic order, or give one to a crystal that really has none."], "caution": "The crystal's structure or ground state is in some doubt; see the notes after the results.", "values": {"is_altermagnet": false, "largest_spin_moment_within_a_sphere_μB": 1.02, "best_other_order_less_best_altermagnet_meV_per_magnetic_atom": -17}, "structure": {"cell": {"a": 6.364, "b": 9.437, "c": 7.105, "beta": 106.05}, "sites": [["Li", "4e", 0, 0.3135, 0.25], ["Ac", "4e", 0, 0.6508, 0.25], ["Ir", "4a", 0, 0, 0], ["O", "4e", 0, 0.9244, 0.25], ["O", "8f", 0.098, 0.185, 0.0929], ["O", "8f", 0.1971, 0.4411, 0.4523]], "relaxed_in": "r²SCAN", "starting_structure": "a calculated one from the Alexandria database"}, "ground_state": {"method": "r²SCAN", "program": "dft", "energy_above_hull_meV_per_atom": 10, "magnetic_order": "antiferromagnetic"}, "notes_on_the_results": {"notes": ["In the calculated order, spins are opposed in all of the Ir–Ir pairs at 3.55 Å. The real crystal's pattern can be another.", "It isn't an altermagnet, since a translation takes one spin's atoms to the other's, which makes the two spins' bands the same at every k-point. Of the orders that were searched, the best altermagnet lies 17 meV per Ir higher. That compares the best order of each sort on the structure and k-points of the search's rougher runs, and so leaves out what each gains by relaxing.", "The remaining notes are on the crystal's structure and ground state.", "Without a U, the gap in r²SCAN of a compound with moments on an open d shell can be several times too narrow."]}}